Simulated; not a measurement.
{"formula": "Sr4Pt3Au", "space_group": "Pmm2", "property": "electric field gradients and quadrupole couplings", "method": {"name": "r²SCAN", "program": "dft", "known_error": "These runs use's own PAW data, which differ from the ground state's."}, "notes": ["The gradients are for atoms at rest. Vzz is the tensor's principal value of largest size. A coupling is the size of eQVzz/h, for the isotope's tabulated quadrupole moment Q (Stone, IAEA, INDC(NDS)-0833, 2021). A site's number counts its element's sites in the structure's order.", "Spin–orbit coupling is left out, which can move the gradients at and beside Pt and Au. In our tests it moved some heavy elements' by next to nothing, and Bi's in Bi₂Se₃ by over half."], "caution": "Some of these results are doubtful; see the notes after them.", "structure": {"cell": {"a": 4.228, "b": 4.538, "c": 11.275}, "sites": [["Sr", "1a", 0, 0, 0], ["Sr", "1b", 0, 0.5, 0.292], ["Sr", "1c", 0.5, 0, 0.506], ["Sr", "1d", 0.5, 0.5, 0.7746], ["Pt", "1a", 0, 0, 0.719], ["Pt", "1b", 0, 0.5, 0.5689], ["Pt", "1c", 0.5, 0, 0.2175], ["Au", "1d", 0.5, 0.5, 0.0691]], "relaxed_in": "r²SCAN", "starting_structure": "a calculated one from the Alexandria database"}, "values": {"sites": {"Sr1": {"Vzz_1e21_V_per_m2": 2.32, "asymmetry": 0.94, "isotope": "87Sr", "quadrupole_coupling_size_MHz": 17.1, "highest_NQR_line_MHz": 2.64}, "Sr2": {"Vzz_1e21_V_per_m2": 0.81, "asymmetry": 0.11, "isotope": "87Sr", "quadrupole_coupling_size_MHz": 5.96, "highest_NQR_line_MHz": 0.993}, "Sr3": {"Vzz_1e21_V_per_m2": -2.72, "asymmetry": 0.11, "isotope": "87Sr", "quadrupole_coupling_size_MHz": 20.1, "highest_NQR_line_MHz": 3.34}, "Sr4": {"Vzz_1e21_V_per_m2": -3.32, "asymmetry": 0.5, "isotope": "87Sr", "quadrupole_coupling_size_MHz": 24.5, "highest_NQR_line_MHz": 4.0}, "Pt1": {"Vzz_1e21_V_per_m2": 17.0, "asymmetry": 0.35}, "Pt2": {"Vzz_1e21_V_per_m2": 17.8, "asymmetry": 0.49}, "Pt3": {"Vzz_1e21_V_per_m2": 11.6, "asymmetry": 0.56}, "Au": {"Vzz_1e21_V_per_m2": 20.7, "asymmetry": 0.39, "Vzz_axis": "along a", "isotope": "197Au", "quadrupole_coupling_size_MHz": 274, "highest_NQR_line_MHz": 141}}}, "ground_state": {"method": "r²SCAN", "program": "dft", "energy_above_hull_meV_per_atom": 12, "magnetic_order": "none"}, "notes_on_the_results": {"notes": ["By Löwdin's projections in the DFT code, Au's d orbitals hold 9.69 electrons, and dxy + dx²−y² − (dxz + dyz)/2 − dz² is −0.01, with z along the axis of Vzz. These counts move charge from anions to cations, so they compare only between sites with like neighbours, and to about 0.03 electron. A positive imbalance makes Vzz more positive, but uneven p orbitals, which aren't counted, often outweigh it.", "The gradient at Pt1, Pt2 and Pt3 is what is left of large parts that cancel.", "The gradient at Au is less sure than the known error says. Those of linear gold(I) were 11 to 38% too small, and those of square-planar gold(III) up to 1.9 mm/s off, most of all where the measured one is near zero.", "At Sr1, Sr2, Sr3, Sr4, Pt1, Pt2 and Pt3, a coarser mesh of k-points may change the gradient by up to a quarter, or by 0.04 × 10²¹ V/m² where it is small.", "We haven't compared a gradient at Pt1, Pt2 and Pt3 with measurement, so the known error doesn't cover it.", "Where the asymmetry is near 1, Vzz's sign and axis say little."]}, "run_times": {"this_property": ["r²SCAN single point with electric field gradients (8 atoms, 1,820 k-points): 85 s on 4 vCPUs (AMD EPYC).", "r²SCAN single point with electric field gradients on a coarser k-mesh as a check (8 atoms, 880 k-points): 2.5 min on 4 vCPUs (Intel Xeon).", "r²SCAN single point (8 atoms, 432 k-points): 58 s on 4 vCPUs (AMD EPYC).", "Together these used 20 vCPU-minutes."]}}